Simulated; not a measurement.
{"formula": "BaCaHgSb2", "space_group": "Cmc2_1", "property": "effective masses", "method": {"name": "r²SCAN+rVV10 without spin–orbit coupling or phonons, as the bare bands' conductivity masses, averaged over each edge's carriers at 300 K", "program": "The DFT code and BoltzTraP2 26.3.1", "known_error": "In our tests against HSE06 with spin–orbit coupling, r²SCAN's mean masses were 8% off for the electrons of 12 semiconductors and 13% off for the holes of nine, which were mostly too light."}, "notes": ["A carrier's mass is the harmonic mean over directions.", "The distance to the next band is the least at one k-point, among the states within 0.1 eV of the edge.", "Spin–orbit coupling on its heavy atoms can change the masses markedly.", "The remaining notes are on the crystal's structure and ground state.", "The ground state's two gaps alone don't show whether spin–orbit coupling has inverted the bands.", "With spin–orbit coupling a gap in r²SCAN+rVV10 is usually too narrow, unless the bands are inverted, so it needn't be nearer the real one than the gap without."], "caution": "Some of these results are doubtful; see the notes after them.", "structure": {"cell": {"a": 4.717, "b": 18.631, "c": 7.409}, "sites": [["Ba", "4a", 0, 0.1978, 0], ["Ca", "4a", 0, 0.0182, 0.307], ["Hg", "4a", 0, 0.4035, 0.1466], ["Sb", "4a", 0, 0.1658, 0.5167], ["Sb", "4a", 0, 0.4406, 0.5311]], "relaxed_in": "r²SCAN+rVV10", "starting_structure": "a calculated one from the Open Quantum Materials Database"}, "values": {"electron_mass_mₑ": 0.29, "electron_masses_by_direction_mₑ": {"along a": 0.15, "along c": 0.44, "along b": 0.85}, "electron_density_of_states_mass_mₑ": 0.48, "effective_density_of_conduction_states_at_300_K_per_cm3": 8.4e+18, "conduction_bottom_at": "Γ", "distance_to_the_next_conduction_band_eV": 0.33, "hole_mass_mₑ": 0.26, "hole_masses_by_direction_mₑ": {"along a": 0.15, "along b": 0.38, "along c": 0.48}, "hole_density_of_states_mass_mₑ": 0.3, "effective_density_of_valence_states_at_300_K_per_cm3": 4.1e+18, "valence_top_at": "Γ", "distance_to_the_next_valence_band_eV": 0.02}, "ground_state": {"method": "r²SCAN+rVV10", "program": "dft", "energy_above_hull_meV_per_atom": 0, "magnetic_order": "none"}, "notes_on_the_results": {"notes": ["Spin–orbit coupling may invert these bands, which would make these masses false.", "The remaining notes are on the crystal's structure and ground state.", "In r²SCAN+rVV10, a gap as narrow as this crystal's is often half the real one, or less."]}, "run_times": {"this_property": ["r²SCAN+rVV10 single point with band energies, 6 runs (10 atoms, 80 k-points): from 7 s (bands at 40 k-points) to 80 s (bands at 320 k-points) on 16 vCPUs, summing to 3.0 min.", "BoltzTraP2, band interpolation and Boltzmann transport (10 atoms, 5 bands, 582 irreducible k-points): 13 s on 4 vCPUs (AMD EPYC).", "Together these used 49 vCPU-minutes."]}}